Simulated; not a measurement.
{"formula": "CePa3Se8", "space_group": "R-3m", "property": "band gap", "method": {"name": "HSE06, without phonons or spin–orbit coupling", "program": "dft", "known_error": "In our tests HSE06 gave no result for about one crystal in 500."}, "notes": ["The remaining notes are on the crystal's structure and ground state.", "Few compounds of Pa have been made, so a missing competing phase is likelier than usual.", "r²SCAN leaves the 4f electron of trivalent Ce at the Fermi level, which can make an insulator a metal. A partly filled 4f shell has several states in r²SCAN, and a calculation can end in one that is up to 0.1 eV per atom above the lowest.", "A partly filled 5f shell has several states in r²SCAN, and a calculation can end in one that is up to 0.1 eV per atom above the lowest, with another gap and another ranking of the magnetic orders.", "r²SCAN puts the filled 5f levels of protactinium too high and the empty ones too low, which can close a gap, and then makes its magnetic order unreliable.", "r²SCAN+rVV10 can give a metal moments that are too large, or that the real one lacks, and can choose the wrong order."], "caution": "The crystal's structure or ground state is in some doubt; see the notes after the results.", "values": {"band_gap_eV": null}, "structure": {"cell": {"a": 4.87, "c": 47.203}, "sites": [["Ce", "3a", 0, 0, 0], ["Pa", "3b", 0, 0, 0.5], ["Pa", "6c", 0, 0, 0.2497], ["Se", "6c", 0, 0, 0.0665], ["Se", "6c", 0, 0, 0.1871], ["Se", "6c", 0, 0, 0.3094], ["Se", "6c", 0, 0, 0.4376]], "relaxed_in": "r²SCAN+rVV10", "starting_structure": "a calculated one, made by putting other elements into a structure from the Materials Project or the Crystallography Open Database and relaxing it with the learned potential PET-OMat"}, "ground_state": {"method": "r²SCAN+rVV10", "program": "dft", "energy_above_hull_meV_per_atom": 46, "band_gap_eV": 0.0, "band_gap_with_spin_orbit_eV": 0.0, "magnetic_order": "ferromagnetic"}, "notes_on_the_results": {"notes": ["HSE06 gave no result. The electrons did not reach self-consistency.", "The remaining notes are on the crystal's structure and ground state.", "By an estimate, a mixture with Ce₂PaSe₅ (structure by analogy, space group Pnma), which is not calculated here, lies about 14 meV per atom below the lowest calculated mixture of competing phases, and the energy above the hull is measured from there. Such an estimate is often off by about 5 meV per atom. The estimate rests on a stored DFT result in the DFT code's r²SCAN+rVV10.", "The ground state's moments on protactinium are the spins alone, without the orbital moments that spin–orbit coupling brings. The real moments on protactinium, and their order, may be quite different, or they may vanish.", "A distortion to a lower symmetry strains the crystal by up to 0.4% and shifts atoms by up to 0.01 Å, which is averaged out in the structure that is given.", "Spin–orbit coupling takes the ground state's density of states at the Fermi level from 0.46 to 0.74 per eV per atom. So large a change may come from a sharp peak, and is then unreliable."]}, "run_times": {"this_property": ["HSE06 single point with band energies, with its SCF unconverged, 2 runs (12 atoms, 60 k-points, bands at 9 k-points, spin-polarised): 5.0 to 6.0 min each on 16 vCPUs (Intel Xeon).", "HSE06 single point with band energies, with its SCF unconverged, 2 runs (12 atoms, 60 k-points, bands at 9 k-points, spin-polarised): 5.0 to 9.6 min each on 32 vCPUs (Intel Xeon).", "PBEsol+U single point, with its SCF unconverged (12 atoms, 9 k-points, spin-polarised): 96 s on 4 vCPUs (Intel Xeon).", "PBEsol+U single point, 3 runs (12 atoms, 9 k-points, spin-polarised): 26 s to 6.2 min each on 4 vCPUs (Intel Xeon), summing to 7.8 min.", "PBEsol+U search for the lowest filling of the orbitals (12 atoms, 9 k-points, spin-polarised, light settings): 5.4 min on 4 vCPUs (Intel Xeon).", "Together these used 12 vCPU-hours."]}}